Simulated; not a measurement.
{"formula": "SrBi2Ta2O9", "space_group": "Aea2", "property": "surface energy and band edges", "of": {"face": "(0 1 0)", "terminations": ["SrO, with 2 O at 1.89 Å beneath it as cut", "2 O, with Ta at 0.20 Å beneath it as cut"]}, "method": {"name": "r²SCAN on a slab, with HSE06 for the band edges that are marked so", "program": "dft", "known_error": "In our tests on ten faces, ionisation energies were on average 0.4 eV off in HSE06 and 0.8 in r²SCAN, and up to 1.1 and 1.7 too low (MgO), and seven faces' affinities 0.3 and 0.4 eV off on average, and up to 0.9 and 1.2; the surface energy is untested."}, "notes": ["The band edges are the crystal's own, and leave out the face's states in the gap, which either side may hold.", "The cut breaks 25.8 Sr–O (2.66 to 2.83 Å) and 6.4 Ta–O (2.10 Å) bonds per nm², for the two new faces together.", "The slab's two sides differ, so its energy and stress are their means, and any pair of numbers is in the order of the terminations.", "The slab is bare and stoichiometric. A learned potential (PET-OMat) chose its cut and starting positions, from which r²SCAN relaxed it, with its middle held. A reconstruction may have been missed."], "caution": "Some of these results are doubtful; see the notes after them.", "values": {"mean_surface_energy_J_per_m2": 1.27, "ionisation_energy_eV": [3.87, 7.04], "electron_affinity_eV": [1.01, 4.18], "ionisation_energy_hse06_eV": [4.43, 7.62], "electron_affinity_hse06_eV": [0.7, 3.89], "filled_surface_states_above_valence_top_eV": 1.32, "empty_surface_states_below_conduction_bottom_eV": 0.16, "mean_tensile_surface_stress_averaged_over_directions_N_per_m": 3.5, "outer_atoms_move_out_from_slab_middle_A": [{"Sr": -0.14, "O": -0.01}, {"O": -0.1}]}, "measured": ["Measured on SrBi2Ta2O9 (Cmc21): electron affinity 3.4 eV (film, XPS)."], "structure": {"cell": {"a": 5.554, "b": 25.159, "c": 5.585}, "sites": [["Sr", "4a", 0, 0, 0], ["Bi", "8b", -0.0065, 0.2003, 0.1081], ["Ta", "8b", -0.0004, 0.0833, 0.5016], ["O", "4a", 0, 0, 0.4866], ["O", "8b", -0.0113, 0.158, 0.477], ["O", "8b", 0.2384, 0.076, 0.2304], ["O", "8b", 0.2405, 0.4256, 0.2508], ["O", "8b", 0.2545, 0.2499, 0.8035]], "relaxed_in": "r²SCAN", "starting_structure": "a calculated one from the Open Quantum Materials Database", "slab": {"atoms": 56, "thickness_A": 25.2, "surface_cell": {"a": 5.55, "b": 5.59, "gamma": 90.0}}}, "ground_state": {"method": "r²SCAN", "program": "dft", "energy_above_hull_meV_per_atom": 5, "magnetic_order": "none"}, "notes_on_the_results": {"notes": ["The lowest of the face's empty states lies only 1.17 eV under the lower of the two vacuum levels. If it's on that side, it may reach well outside the face.", "The values leave out spin–orbit coupling, which takes the crystal's gap from 2.86 to 2.84 eV, and can move both band edges.", "Another cut of this face gives 1.15 J/m², as the mean of its two sides.", "The remaining notes are on the crystal's structure and ground state.", "The crystal lies 5 meV per atom above another structure of this formula, a measured one (COD 1525918) in space group Cmc2_1.", "Without spin–orbit coupling, a wide gap in r²SCAN of an oxide of Bi is typically within about 10% of the measured edge of absorption."]}, "run_times": {"this_property": ["The learned potential PET-OMat, first guess at the structure, which DFT may not use (28 atoms): 14 s on 4 vCPUs (Intel Xeon).", "The learned potential PET-OMat, screening and relaxations of candidate slabs, 5 runs: from 3.9 min (at most 128 atoms, 1 face) to 18 min (at most 128 atoms, 13 faces) on 16 vCPUs (AMD EPYC), summing to 41 min.", "r²SCAN single point, 15 runs: from 16 s (28 atoms, 16 k-points, cell with vacuum) to 9.1 min (140 atoms, 35 k-points, cell with vacuum) on 16 vCPUs (AMD EPYC), summing to 28 min.", "r²SCAN single point, 9 runs: from 19 s (28 atoms, 9 k-points, cell with vacuum) to 53 s (28 atoms, 40 k-points) on 4 vCPUs (AMD EPYC), summing to 6.1 min.", "r²SCAN relaxation in a fixed cell, 8 runs (cell with vacuum): from 17 s (28 atoms, 9 k-points, 6 steps) to 59 s (84 atoms, 6 k-points, 8 steps) on 16 vCPUs (AMD EPYC), summing to 5.1 min.", "r²SCAN single point with band energies, 4 runs (cell with vacuum): from 64 s (56 atoms, 16 k-points, bands at 28 k-points) to 2.3 min (84 atoms, 8 k-points, bands at 22 k-points) on 16 vCPUs (AMD EPYC), summing to 6.7 min.", "r²SCAN single point with band energies, 2 runs (28 atoms, bands at 1 k-point): 23 s (32 k-points) and 23 s (20 k-points) on 4 vCPUs (AMD EPYC).", "HSE06 single point with band energies (28 atoms, 32 k-points, bands at 1 k-point): 43 s on 16 vCPUs (AMD EPYC).", "HSE06 single point, 4 runs (cell with vacuum): from 32 s (28 atoms, 9 k-points) to 76 s (56 atoms, 3 k-points) on 16 vCPUs (AMD EPYC), summing to 3.6 min.", "Together these used 23 vCPU-hours.", "These runs were for 6 cuts of its faces together."]}}